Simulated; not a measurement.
{"formula": "Ca3SbP", "space_group": "Pmma", "property": "relaxed structure and formation energy", "method": {"name": "r²SCAN+rVV10", "program": "dft"}, "notes": ["A learned potential took the relaxation's first steps, and DFT finished it. No distortion of lower symmetry was looked for, except any that an order of spins or orbitals brings, so the crystal may be unstable against one.", "The values with spin–orbit coupling rest on a further run, with no atom moved. All the others leave it out.", "The hull is built from a list of measured and predicted phases of these elements, in the same method. Most of those were relaxed by a learned potential and then loosely by DFT, which in a few left the potential's cell as it was.", "A label such as Ca1 counts that element's sites, in the structure's order.", "The formation energy is relative to fcc Ca, rhombohedral Sb and black P (measured enthalpies usually start from red P or else from white P, which lies higher)."], "caution": "Some of these results are doubtful; see the notes after them.", "structure": {"cell": {"a": 6.565, "b": 5.324, "c": 8.377}, "sites": [["Ca", "2a", 0, 0, 0], ["Ca", "2e", 0.25, 0, 0.3771], ["Ca", "2f", 0.25, 0.5, 0.7659], ["Sb", "2f", 0.25, 0.5, 0.162], ["P", "2e", 0.25, 0, 0.7061]], "relaxed_in": "r²SCAN+rVV10", "before_relaxation": {"source": "a calculated one from the Alexandria database", "space_group": "Pmma", "cell": {"a": 6.602, "b": 5.368, "c": 8.414}, "sites": [["Ca", "2a", 0, 0, 0], ["Ca", "2e", 0.25, 0, 0.3769], ["Ca", "2f", 0.25, 0.5, 0.7645], ["Sb", "2f", 0.25, 0.5, 0.1614], ["P", "2e", 0.25, 0, 0.7062]]}}, "values": {"formation_energy_eV_per_atom": -1.23, "energy_above_hull_meV_per_atom": 57, "cohesive_energy_eV_per_atom": 3.83, "band_gap_eV": 0.0, "states_at_fermi_level_per_eV_per_atom": 0.02, "unenhanced_sommerfeld_coefficient_mJ_per_K2_per_mol_of_atoms": 0.05, "density_g_per_cm3": 3.1, "volume_Å3_per_atom": 29.28, "magnetic_order": "none", "formation_energy_with_spin_orbit_eV_per_atom": -1.23, "band_gap_with_spin_orbit_eV": 0.0, "states_at_fermi_level_with_spin_orbit_per_eV_per_atom": 0.02, "dimensions_of_bonding": 3, "is_polar": false, "nearest_neighbours_Å": {"Ca–P": 2.71, "Ca–Sb": 3.21}, "neighbours": {"Ca1": "2 P at 2.96 Å (180° apart), 2 Ca at 3.28 Å and 4 Sb at 3.41 Å", "Ca2": "3 P (1 at 2.76 and 2 at 3.36 Å) and 2 Sb at 3.21 Å [CaP₃, flat, with angles of 102 and 156°]", "Ca3": "2 P at 2.71 Å (159° apart) and 3 Sb (1 at 3.32 and 2 at 3.34 Å)", "Sb": "9 Ca at 3.21 to 3.41 Å", "P": "7 Ca (5 at 2.71 to 2.96 and 2 at 3.36 Å) [distorted PCa₇ pentagonal bipyramid]"}, "lowest_mixture_of_other_formulas": [{"formula": "Ca5Sb2P", "space_group": "Pnma", "share_of_atoms": 0.448, "formation_energy_eV_per_atom": -1.255, "structure_is_by_analogy": true}, {"formula": "Ca4P3", "space_group": "Pbam", "share_of_atoms": 0.336, "formation_energy_eV_per_atom": -1.353, "structure_is_by_analogy": true}, {"formula": "Ca16Sb11", "space_group": "P-42_1m", "share_of_atoms": 0.216, "formation_energy_eV_per_atom": -1.224, "structure_is_from": "Alexandria"}], "energy_above_that_mixture_meV_per_atom": 51}, "notes_on_the_results": {"notes": ["The states at the Fermi level are averaged over about 0.1 eV. Its bands overlap so little that this average may be what gives it most of them, so they and the Sommerfeld coefficient are only rough.", "Through their 2 P, Ca1 and Ca3 each share corners with 12 Ca (Ca–P–Ca 67 to 159°). Through its 3 P, Ca2 shares edges with 2 Ca, and corners with 14 Ca (Ca–P–Ca 68 to 156°). That count leaves out Sb.", "The crystal lies 57 meV per atom above another structure of this formula, one from Alexandria in space group Pnma. That structure has a formation energy of −1.287 eV per atom and 30.3 Å³ per atom, and is listed with 20 atoms in its primitive cell. On its own mesh of k-points, that structure's gap is 1.5 eV in r²SCAN+rVV10.", "No moments survive from a start with parallel spins.", "Any gap is under 0.05 eV, as the valence and conduction bands touch or nearly do.", "With spin–orbit coupling it has no gap, as the valence and conduction bands touch. Without it there is none, as they touch.", "Its bands, in r²SCAN+rVV10, touch or overlap only slightly, and that functional can close a real gap."], "on_the_method": {"known_error": "On compounds with a large volume per atom in our tests, it missed measured formation enthalpies by 0.06 eV per atom and volumes by 1.7% on average. Its competing phases and elements may have used any of our builds. Put on one zero, their energies agreed within 0.13 meV per atom in nine of ten, but about one magnetic run in fifty ended in another state."}}, "run_times": {"relaxation_and_ground_state": ["The learned potential PET-MAD, first guess at the structure, which DFT may not use (10 atoms): 20 s on 4 vCPUs (AMD EPYC).", "r²SCAN+rVV10 single point, 2 runs (10 atoms): 14 s (120 k-points, light settings) and 18 s (36 k-points, spin-polarised) on 4 vCPUs (Intel Xeon).", "r²SCAN+rVV10 single point, 2 runs (10 atoms): 7 s (320 k-points) and 11 s (120 k-points, spin-polarised, light settings) on 16 vCPUs (Intel Xeon).", "r²SCAN+rVV10 relaxation (10 atoms, 120 k-points, 5 steps): 8 s on 16 vCPUs (Intel Xeon).", "r²SCAN+rVV10 single point with band energies, 3 runs (10 atoms, 160 k-points): from 7 s (bands at 17 k-points) to 12 s (bands at 452 k-points) on 16 vCPUs, summing to 30 s.", "r²SCAN+rVV10 single point with band energies (10 atoms, 160 k-points, bands at 14 k-points): 22 s on 4 vCPUs (Intel Xeon).", "r²SCAN+rVV10 single point with density of states (10 atoms, 90 k-points, 720-point k-mesh for the density of states): 17 s on 16 vCPUs (Intel Xeon).", "r²SCAN+rVV10+SOC single point with density of states (10 atoms, 90 k-points, 720-point k-mesh for the density of states): 1.8 min on 16 vCPUs (Intel Xeon).", "r²SCAN+rVV10+SOC single point with band energies (10 atoms, 90 k-points, bands at 16 k-points): 30 s on 16 vCPUs (Intel Xeon).", "Together these used 61 vCPU-minutes."]}}